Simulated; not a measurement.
{"formula": "NaTlZnF6", "space_group": "P-31c", "property": "refractive index and optical absorption", "method": {"name": "r²SCAN by independent particles, moved to HSE06's gap, without excitons, local fields, phonons or spin–orbit coupling", "program": "dft", "known_error": "In our tests on 54 crystals with direct gaps over 1.2 eV, it missed the refractive index measured below the gap by 3% on average, while Abbe numbers were about a quarter too high, and absorption near the edge was often only half the measured."}, "notes": ["If p, d or f levels of Tl form a band edge, spin–orbit coupling mixes them, which can brighten a weak or forbidden transition, though not one that parity forbids, and can shrink the spread between polarisations.", "The onsets rest on HSE06's gap, which is too narrow in such halides, and leave out excitons, which lower a real edge and so take back part of that error. In our tests on five, that gap lay from 1.5 eV under the measured edge of absorption to 0.3 above it.", "The remaining notes are on the crystal's structure and ground state.", "The gap of a halide in r²SCAN is typically 25 to 35% too narrow, by our tests."], "values": {"refractive_index_at_long_wavelengths": 1.51, "electronic_permittivity": 2.28, "refractive_index_at_589_nm": 1.53, "refractive_index_at_589_nm_by_polarisation": {"across c": 1.54, "along c": 1.49}, "birefringence_at_long_wavelengths": 0.051, "birefringence_at_589_nm": 0.054, "abbe_number": 52, "onset_of_direct_absorption_at_1_per_μm_eV": 5.43, "onset_above_band_gap_eV": 0.5, "onset_of_direct_absorption_at_10_per_μm_eV": 6.14, "direct_absorption_at_589_nm_per_μm": 0, "efficiency_of_an_ideal_solar_cell_0.5_μm_thick_by_direct_absorption_percent": 0.0}, "structure": {"cell": {"a": 5.566, "c": 9.341}, "sites": [["Na", "2b", 0, 0, 0], ["Tl", "2c", "1/3", "2/3", 0.25], ["Zn", "2d", "2/3", "1/3", 0.25], ["F", "12i", 0.0198, 0.3624, 0.6337]], "relaxed_in": "r²SCAN", "starting_structure": "a calculated one from the Alexandria database"}, "ground_state": {"method": "r²SCAN", "program": "dft", "energy_above_hull_meV_per_atom": 34, "magnetic_order": "none"}, "notes_on_the_results": {"notes": ["Every transition is moved up by 1.67 eV, which makes the least direct gap 4.99 eV, as in HSE06. The band gap in HSE06 is 4.93 eV, and without phonons nothing is absorbed between the two.", "The transition across r²SCAN's least direct gap, at Γ, is forbidden or nearly so: its Kane energy 2|p|²/m is under 0.01 eV. The first transition at that point whose mean Kane energy is 1 eV or more lies 1.81 eV higher.", "Direct absorption that is under 1 per μm, but can still matter in a thick piece, begins at the least direct gap of 4.99 eV.", "Some polarisation reaches 1 per μm at 5.37 eV, and at 5.67 eV all of them do, a spread of 0.30 eV. By axis, it is first reached at 5.37 eV across c and 5.67 eV along c.", "Up to 12 eV, the mean ε₂, smoothed by 0.1 eV, has 5 peaks, of which the lowest in energy and the most prominent are 2.5 at 8.0 eV, 1.2 at 9.5 eV, 0.55 at 10.1 eV and 1.5 at 11.0 eV."]}, "run_times": {"this_property": ["HSE06 single point with band energies (18 atoms, 32 k-points, bands at 1 k-point): 19 s on 16 vCPUs (Intel Xeon).", "r²SCAN single point with independent-particle optics (18 atoms, 75 k-points, 130 bands, k·p interpolation between the k-points): 46 s on 4 vCPUs (Intel Xeon).", "r²SCAN single point with independent-particle optics (18 atoms, 75 k-points, 1 k-point for the optics, 29 empty bands): 14 s on 4 vCPUs (Intel Xeon).", "Together these used 9.1 vCPU-minutes."]}}